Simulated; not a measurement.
{"formula": "BaCu2S2", "space_group": "Pnma", "property": "band gap", "method": {"name": "HSE06, without phonons or spin–orbit coupling, but for the values that name the coupling", "program": "dft", "known_error": "In our tests on 80 compounds of Cu or Ag, HSE06 missed the measured gap by 0.35 eV on average, and was usually too narrow."}, "notes": ["The remaining notes are on the crystal's structure and ground state.", "A real form can lie above another if it is made at high pressure or temperature. DFT can also misrank two forms, as r²SCAN puts rutile above anatase, and hcp Co above bcc."], "values": {"band_gap_eV": 2.07, "gap_type": "direct", "valence_top_at": "Γ", "conduction_bottom_at": "Γ", "least_direct_gap_eV": 2.07, "band_gap_with_spin_orbit_eV": 2.07}, "measured": ["Measured: band gap 2.3 eV (α)."], "structure": {"cell": {"a": 9.238, "b": 4.026, "c": 10.356}, "sites": [["Ba", "4c", 0.2394, 0.25, 0.1759], ["Cu", "4c", 0.0567, 0.25, 0.8858], ["Cu", "4c", 0.0828, 0.25, 0.4561], ["S", "4c", 0.3433, 0.25, 0.4586], ["S", "4c", 0.4814, 0.25, 0.8332]], "relaxed_in": "r²SCAN", "starting_structure": "a measured one from the Crystallography Open Database"}, "ground_state": {"method": "r²SCAN", "program": "dft", "energy_above_hull_meV_per_atom": 9, "band_gap_eV": 1.33, "magnetic_order": "none"}, "notes_on_the_results": {"notes": ["Spin–orbit coupling doesn't change the gap in r²SCAN on this structure, and so is taken not to change HSE06's.", "The remaining notes are on the crystal's structure and ground state.", "The crystal lies 9 meV per atom above another structure of this formula, one from our own calculations in space group P2_1/c."]}, "run_times": {"this_property": ["HSE06 single point with band energies (20 atoms, 63 k-points, bands at 2 k-points): 83 s on 16 vCPUs (AMD EPYC).", "r²SCAN+SOC single point with band energies (20 atoms, 24 k-points, with a search for the band edges over many further k-points): 26 s on 16 vCPUs (AMD EPYC).", "Together these used 29 vCPU-minutes.", "Of these, the runs added for a study of the band edges with spin–orbit coupling (methods run: r²SCAN+SOC) used 6.9 vCPU-minutes.", "A calculation may also rest on runs that weren't added for it."]}}